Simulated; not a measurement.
{"formula": "Cu2HgSiSeS3", "space_group": "Cm", "property": "Raman spectrum", "method": {"name": "harmonic modes at Γ, from force constants, Born charges and Raman tensors by perturbation theory in r²SCAN, with Placzek's formula for a powder's areas at 532 nm and 300 K, off resonance", "program": "The DFT code, with our own scripts for the modes, their symmetries and their areas", "known_error": "In our tests on 40 insulators, half of 110 measured Raman lines were met within 1.4%, and nine in ten within 7%."}, "notes": ["Strongest means of largest area. Widths aren't calculated, and a narrow line may stand taller.", "Only a few kinds of bond are examined in naming a mode's motion, so it may also stretch others.", "The values leave out spin–orbit coupling.", "The remaining notes are on the crystal's structure and ground state.", "r²SCAN puts Cu's and Ag's filled d levels too high, so such a compound's gap is typically 0.6 to 1.1 eV too narrow, and can close."], "caution": "Some of these results are doubtful; see the notes after them.", "structure": {"cell": {"a": 7.843, "b": 7.825, "c": 6.487, "beta": 126.53}, "sites": [["Cu", "4b", 0, 0.2352, 0], ["Hg", "2a", 0.4923, 0, 0.488], ["Si", "2a", 0.9786, 0, 0.4771], ["Se", "2a", 0.3418, 0, 0.7573], ["S", "2a", 0.8973, 0, 0.7409], ["S", "4b", 0.3579, 0.2832, 0.2236]], "relaxed_in": "r²SCAN", "starting_structure": "a calculated one from the Open Quantum Materials Database"}, "values": {"lines_allowed_by_symmetry": 21, "strongest_line_cm-1": null, "strongest_line_percent_of_area": null, "strongest_line_efficiency_1e-9_per_cm_per_sr": null, "total_efficiency_1e-9_per_cm_per_sr": null, "lines": [{"frequency_cm-1": 39, "symmetry": "A″", "area_percent_of_strongest": null, "kinetic_energy_and_motion": "Hg 51%, Cu 29%"}, {"frequency_cm-1": 45, "symmetry": "A′", "area_percent_of_strongest": null, "kinetic_energy_and_motion": "Hg 43%, Cu 37%"}, {"frequency_cm-1": 54, "symmetry": "A′", "area_percent_of_strongest": null, "kinetic_energy_and_motion": "Hg 56%, Cu 17%"}, {"frequency_cm-1": 76, "symmetry": "A″", "area_percent_of_strongest": null, "kinetic_energy_and_motion": "Cu 90%"}, {"frequency_cm-1": 109, "symmetry": "A′", "area_percent_of_strongest": null, "kinetic_energy_and_motion": "Cu 82%"}, {"frequency_cm-1": 113, "symmetry": "A″", "area_percent_of_strongest": null, "kinetic_energy_and_motion": "Cu 84%"}, {"frequency_cm-1": 139, "symmetry": "A′", "area_percent_of_strongest": null, "kinetic_energy_and_motion": "Cu 56%, Se 30%"}, {"frequency_cm-1": 151, "symmetry": "A″", "area_percent_of_strongest": null, "kinetic_energy_and_motion": "Cu 43%, S 26%, Se 16%"}, {"frequency_cm-1": 154, "symmetry": "A′", "area_percent_of_strongest": null, "kinetic_energy_and_motion": "Se 39%, Cu 27%"}, {"frequency_cm-1": 193, "symmetry": "A″", "area_percent_of_strongest": null, "kinetic_energy_and_motion": "Se 53%, S 27%"}, {"frequency_cm-1": 203, "symmetry": "A′", "area_percent_of_strongest": null, "kinetic_energy_and_motion": "Se 43%, S 28%, Cu 16%"}, {"frequency_cm-1": 251, "symmetry": "A″", "area_percent_of_strongest": null, "kinetic_energy_and_motion": "S 84%"}, {"frequency_cm-1": 259, "symmetry": "A′", "area_percent_of_strongest": null, "kinetic_energy_and_motion": "S 71%, Se 19%; stretches Cu–S"}, {"frequency_cm-1": 271, "symmetry": "A″", "area_percent_of_strongest": null, "kinetic_energy_and_motion": "S 91%; stretches Cu–S"}, {"frequency_cm-1": 272, "symmetry": "A′", "area_percent_of_strongest": null, "kinetic_energy_and_motion": "S 93%"}, {"frequency_cm-1": 281, "symmetry": "A′", "area_percent_of_strongest": null, "kinetic_energy_and_motion": "S 86%"}, {"frequency_cm-1": 292, "symmetry": "A″", "area_percent_of_strongest": null, "kinetic_energy_and_motion": "S 91%; stretches Cu–S"}, {"frequency_cm-1": 333, "symmetry": "A′", "area_percent_of_strongest": null, "kinetic_energy_and_motion": "S 64%, Si 23%"}, {"frequency_cm-1": 427, "symmetry": "A′", "area_percent_of_strongest": null, "kinetic_energy_and_motion": "Si 59%, S 37%; stretches Si–S"}, {"frequency_cm-1": 467, "symmetry": "A″", "area_percent_of_strongest": null, "kinetic_energy_and_motion": "Si 60%, S 40%; stretches Si–S"}, {"frequency_cm-1": 492, "symmetry": "A′", "area_percent_of_strongest": null, "kinetic_energy_and_motion": "Si 63%, S 36%; stretches Si–S"}], "optical_modes_by_where_symmetry_allows_them": {"Raman and infrared": "12A′ + 9A″"}, "mean_electronic_permittivity": 8.92}, "ground_state": {"method": "r²SCAN", "program": "dft", "energy_above_hull_meV_per_atom": 30, "magnetic_order": "none"}, "notes_on_the_results": {"notes": ["In r²SCAN the least direct gap is only 0.59 eV, under our limit of 0.7 eV, below which a response of third order depends strongly on the gap, and may not be converged. So the lines' areas are unsettled, and nothing that rests on them counts as a value.", "Its lines under 50 cm⁻¹ aren't counted among the strongest, in the shares or in the efficiencies. They lie close to the laser's own line, and their areas go nearly as the inverse square of an unsure frequency. As calculated, and in percent of the strongest line above 50 cm⁻¹, those areas are 7 at 39 and 18 at 45 cm⁻¹.", "By the unsettled areas, the line of largest area above 50 cm⁻¹, at 272 cm⁻¹ and of symmetry A′, has an efficiency of 5467 × 10⁻⁹ per cm and steradian, and 20% of the area of all the transverse lines above 50 cm⁻¹. Together, they have 27965 × 10⁻⁹ per cm and steradian.", "A spectrum might not resolve the strongest and the line at 271.4 cm⁻¹. As one line, they would have an efficiency of 7744 × 10⁻⁹ per cm and steradian, but only vibrations that symmetry makes equal count as one line here.", "In the vibration at 272 cm⁻¹, with the largest move of an atom taken as 0.1 Å, the first-order changes of length include −0.02 to +0.04 Å for Cu–S (2.29 to 2.30 Å long) and −0.10 to −0.03 Å for Hg–S (2.56 to 2.61 Å long, and changing most at 2.56).", "For the three strongest lines above 50 cm⁻¹ by the unsettled areas, the sites with at least 15% of the kinetic energy are: S1 (68%) and S2 (25%) in the A′ line at 272 cm⁻¹; Hg (56%) and Cu (17%) in the A′ line at 54 cm⁻¹; S2 (78%) in the A′ line at 281 cm⁻¹. An element's sites are numbered in the structure's order.", "With a least direct gap of only 0.59 eV in r²SCAN, the Raman strengths are rough, and in our test a gap of 1.2 eV gave ZnO the wrong strongest line. They grow fast as a gap narrows, so any error in the gap shows in them, and a laser of 2.33 eV that is near the real gap, or above it, gives other strengths, by resonance.", "Polar modes are given at their transverse frequencies, with only the Raman area that is scattered within about 15 cm⁻¹ of those. Their longitudinal and oblique waves scatter at other frequencies, up to 509 cm⁻¹, and are left out of the lines, the total and the shares.", "A separate calculation of its harmonic spectrum, by frozen waves, found no imaginary mode at its own wavevectors."]}, "run_times": {"this_property": ["r²SCAN DFPT Γ-point phonons, permittivity and Born charges with their ground state (8 atoms, 245 k-points, further k-points of its own for the field's response): 2.6 min on 16 vCPUs (AMD EPYC).", "r²SCAN DFPT Raman tensors and χ⁽²⁾ with their ground state (8 atoms, 4×4×4 k-mesh, 448-point k-mesh for the density and further k-points of its own for the field's response): 22 min on 16 vCPUs (AMD EPYC).", "Together these used 6.6 vCPU-hours."]}}